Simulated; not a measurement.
{"formula": "Pb2VO2(SeO3)2Cl", "space_group": "P2_1", "property": "relaxed structure and ground state", "method": {"name": "vdW-DF2", "program": "VASP 6.6.1", "in_general": "The crystal is relaxed with density functional theory in VASP, a plane-wave PAW code, using vdW-DF2, a nonlocal van der Waals functional, with spin. DFT starts from a learned potential's guess (PET-MAD or PET-OMat) where that lies near the starting structure, and from the starting structure too where the guess goes far. A few collinear magnetic orders are tried wherever a moment survives, and the relaxation keeps the starting symmetry unless such an order lowers it. All this is at 0 K, for perfectly ordered crystals, without zero-point energy, spin–orbit coupling or a Hubbard U. VASP gives the energies, forces and stresses, and our own optimiser moves the atoms and the cell, with the stress corrected for the finite cutoff.", "caveats": ["Spin–orbit coupling, which is left out, may narrow this gap. In our tests on 186 insulators with lead, pooled over methods from PBE and r²SCAN to hybrids and G₀W₀, it took 0.3 eV off the gap in the median, and up to 1.4."]}, "structure": {"cell": {"a": 8.61, "b": 5.462, "c": 10.975, "beta": 111.73}, "sites": [["Pb", "2a", 0.1779, 0, 0.1826], ["Pb", "2a", 0.2963, 0.4633, 0.5094], ["V", "2a", 0.3502, 0.4955, 0.9451], ["Se", "2a", 0.1255, 0.9769, 0.807], ["Se", "2a", 0.4936, 0.4593, 0.272], ["Cl", "2a", 0.1234, 0.9497, 0.455], ["O", "2a", 0.0853, 0.4168, 0.2579], ["O", "2a", 0.1271, 0.2476, 0.8935], ["O", "2a", 0.1855, 0.7511, 0.9433], ["O", "2a", 0.3277, 0.3821, 0.1251], ["O", "2a", 0.3275, 0.5298, 0.7886], ["O", "2a", 0.4257, 0.7278, 0.3243], ["O", "2a", 0.4446, 0.2456, 0.3746], ["O", "2a", 0.4747, 0.169, 0.9665]], "relaxed_in": "vdW-DF2", "starting_structure": "a measured one from the Crystallography Open Database", "before_relaxation": {"space_group": "P2_1", "cell": {"a": 8.333, "b": 5.317, "c": 10.71, "beta": 111.7}, "sites": [["Pb", "2a", 0.1767, 0, 0.1829], ["Pb", "2a", 0.2927, 0.458, 0.5025], ["V", "2a", 0.3467, 0.4774, 0.9432], ["Se", "2a", 0.125, 0.9668, 0.808], ["Se", "2a", 0.4919, 0.4532, 0.2748], ["Cl", "2a", 0.1195, 0.9442, 0.4466], ["O", "2a", 0.0885, 0.4186, 0.2591], ["O", "2a", 0.1312, 0.2324, 0.8981], ["O", "2a", 0.174, 0.7419, 0.9349], ["O", "2a", 0.3269, 0.3834, 0.1282], ["O", "2a", 0.3293, 0.5123, 0.7878], ["O", "2a", 0.424, 0.7131, 0.3324], ["O", "2a", 0.4433, 0.233, 0.3738], ["O", "2a", 0.4784, 0.1561, 0.9692]]}}, "values": {"volume_Å3_per_atom": 17.12, "density_g_per_cm3": 5.45, "formation_energy_eV_per_atom": -1.536, "band_gap_eV": 1.57, "least_direct_gap_eV": 1.58, "magnetic_order": "none"}, "measured": ["Measured at an unlisted temperature: a = 8.333 Å, b = 5.317 Å, c = 10.710 Å and β = 111.70° (Cao et al., Inorganic Chemistry, 2014; COD 4340646). The relaxed volume is 8.8% larger. In the measured cell, the relaxed fractional coordinates put every atom within 0.11 Å of its measured place."], "notes_on_the_results": {"notes": ["Relaxed Pb₂VO₂(SeO₃)₂Cl: space group P2_1, 28 atoms in the primitive cell, 17.12 Å³ per atom, 5.45 g/cm³", "Neighbours: Pb1 has 6 O at 2.59 to 2.98 Å and 1 Cl at 3.21 Å [1 more O at 3.22 Å]. Pb2 has 6 O at 2.57 to 3.02 Å and 2 Cl at 3.00 and 3.13 Å. V has 6 O (2 at 1.67 to 1.74 and 4 at 1.99 to 2.24 Å, the nearest two 105° apart) [VO₆ octahedron, uneven bonds, angles 72 to 105°]. Se1 and Se2 have 3 O at 1.72 to 1.86 Å [SeO₃ trigonal pyramid]. Cl has 3 Pb (1 at 3.00, 1 at 3.13 and 1 at 3.21 Å). O1 has 1 Se at 1.72 Å and 2 Pb at 2.64 and 2.70 Å. O2 and O4 have 1 Se at 1.75 to 1.76 Å, 1 V at 2.15 to 2.24 Å (Se–O–V 117 to 119°) and 1 Pb at 2.65 to 2.81 Å. O3 has 1 Se at 1.86 Å, 1 V at 1.99 Å (Se–O–V 117°) and 1 Pb at 2.98 Å. O5 has 1 V at 1.67 Å and 1 Pb at 3.00 Å (V–O–Pb 166°). O6 and O7 have 1 Se at 1.75 to 1.78 Å and 3 Pb at 2.57 to 3.02 Å. O8 has 2 V at 1.74 and 2.05 Å (148° apart). The shortest Pb–Se distance is 3.56 Å and V–V 3.64 Å.", "DFT ends in this structure both from the starting structure and from a learned potential's guess.", "Formation energy: −1.536 eV per atom, from fcc Pb (space group Fm-3m), bcc V (space group Im-3m), trigonal Se (space group P3_121), Cl₂ molecules and O₂ molecules.", "Magnetism: no moments survive from a start with parallel spins.", "Band gap (vdW-DF2): 1.57 eV, indirect, from a point near k = (0, 0.22, 0.5) to Γ. The least direct gap is 1.58 eV, at the zone-boundary point k = (0, 0, 0.5). Spin–orbit coupling, which is left out, may narrow this gap. In our tests on 186 insulators with lead, pooled over methods from PBE and r²SCAN to hybrids and G₀W₀, it took 0.3 eV off the gap in the median, and up to 1.4. Here k is in the reciprocal axes of the conventional cell."]}, "run_times": {"this_calculation": ["The learned potential PET-OMat, first guess at the structure, which DFT may not use (28 atoms): 10 s on 4 vCPUs (Intel Xeon).", "VASP, vdW-DF2 single point, 2 runs (28 atoms, 12 k-points, spin-polarised, light settings): 2.4 to 3.7 min each on 32 vCPUs.", "The learned potential PET-OMat, finite-difference Hessian to precondition DFT's relaxation, 3 runs (28 atoms): 13 to 16 s each on 4 vCPUs (AMD EPYC), summing to 43 s.", "VASP, vdW-DF2 relaxation, 3 runs (28 atoms): from 11 min (9 k-points, 10 steps) to 16 min (12 k-points, 11 steps) on 32 vCPUs, summing to 41 min.", "VASP, vdW-DF2 single point with band energies (28 atoms, 24 k-points, bands at 78 k-points): 13 min on 32 vCPUs (AMD EPYC).", "Together these used 32 vCPU-hours."]}}